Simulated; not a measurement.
{"formula": "TiRhPdCu", "space_group": "Pmmm", "property": "Bader charges", "method": {"name": "r²SCAN, with Bader's analysis of the density", "program": "our DFT code", "known_error": "In our tests on over 100 crystals, our DFT code's and VASP's mean charges of an element differed by 0.01 e in the median, and by about 0.3 e at most, in perchlorates, where our DFT code's match a calculation with all the electrons."}, "notes": ["A Bader charge is not an oxidation state: in a salt it's usually smaller, and in an alloy it also counts how the atoms share the space.", "Our own script averages the atoms' charges, and gives any maximum of the density on a bond between two like atoms of a non-metal or metalloid to those atoms.", "Electrons between the atoms, as in an electride, count as an atom's unless the density has a maximum there."], "structure": {"cell": {"a": 3.496, "b": 3.842, "c": 4.078}, "sites": [["Ti", "1a", 0, 0, 0], ["Rh", "1f", 0.5, 0.5, 0], ["Pd", "1d", 0.5, 0, 0.5], ["Cu", "1g", 0, 0.5, 0.5]], "relaxed_in": "r²SCAN", "starting_structure": "a calculated one from the Alexandria database"}, "values": {"mean_charges_e": {"Ti": 1.54, "Rh": -0.78, "Pd": -0.71, "Cu": -0.05}, "mean_basin_volumes_Å3": {"Ti": 9.2, "Rh": 17.1, "Pd": 16.7, "Cu": 11.8}}, "ground_state": {"method": "r²SCAN", "program": "our DFT code", "energy_above_hull_meV_per_atom": 1, "magnetic_order": "none"}, "run_times": {"this_property": ["Our DFT code, r²SCAN single point with Bader charges (4 atoms, 3,900 k-points): 47 s on 4 vCPUs (AMD EPYC)."]}}